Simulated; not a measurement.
{"formula": "Zr4C2BiSb", "space_group": "P-6m2", "property": "Bader charges", "method": {"name": "r²SCAN, with Bader's analysis of the density", "program": "our DFT code", "known_error": "In our tests on over 100 crystals, our DFT code's and VASP's mean charges of an element differed by 0.01 e in the median, and by about 0.3 e at most, in perchlorates, where our DFT code's match a calculation with all the electrons."}, "notes": ["A Bader charge is not an oxidation state: in a salt it's usually smaller, and in an alloy it also counts how the atoms share the space.", "Our own script averages the atoms' charges, and gives any maximum of the density on a bond between two like atoms of a non-metal or metalloid to those atoms.", "Electrons between the atoms, as in an electride, count as an atom's unless the density has a maximum there.", "The values leave out spin–orbit coupling."], "values": {"mean_charges_e": {"Zr": 1.63, "C": -2.23, "Bi": -0.95, "Sb": -1.11}, "mean_basin_volumes_Å3": {"Zr": 14.1, "C": 15.6, "Bi": 30.8, "Sb": 28.9}}, "structure": {"cell": {"a": 3.469, "c": 14.148}, "sites": [["Zr", "2g", 0, 0, 0.3412], ["Zr", "2h", "1/3", "2/3", 0.1705], ["C", "2i", "2/3", "1/3", 0.2546], ["Bi", "1a", 0, 0, 0], ["Sb", "1d", "1/3", "2/3", 0.5]], "relaxed_in": "r²SCAN", "starting_structure": "a calculated one from the Open Quantum Materials Database"}, "ground_state": {"method": "r²SCAN", "program": "our DFT code", "energy_above_hull_meV_per_atom": 26, "magnetic_order": "none"}, "run_times": {"this_property": ["Our DFT code, r²SCAN single point with Bader charges (8 atoms, 784 k-points): 22 s on 4 vCPUs (AMD EPYC)."]}}